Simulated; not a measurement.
{"formula": "Sr2SnBiN", "space_group": "P4/mmm", "property": "band gap", "method": {"name": "HSE06, without phonons or spin–orbit coupling, but for the values that name the coupling", "program": "dft", "known_error": "In our tests HSE06 closed several narrow gaps, of up to 0.3 eV, and an optical one of 0.75 eV. A zero can also be false where the real crystal has a lower symmetry."}, "notes": ["The calculation keeps the crystal's symmetry, so it could miss a gap that needs orbitals or charges to order, or atoms to pair."], "structure": {"cell": {"a": 5.283, "c": 4.638}, "sites": [["Sr", "2e", 0, 0.5, 0.5], ["Sn", "1a", 0, 0, 0], ["Bi", "1c", 0.5, 0.5, 0], ["N", "1b", 0, 0, 0.5]], "relaxed_in": "r²SCAN+rVV10", "starting_structure": "a calculated one from the Alexandria database"}, "values": {"band_gap_eV": 0.0, "band_gap_with_spin_orbit_eV": 0.0}, "ground_state": {"method": "r²SCAN+rVV10", "program": "dft", "energy_above_hull_meV_per_atom": 99, "band_gap_eV": 0.0, "band_gap_with_spin_orbit_eV": 0.0, "magnetic_order": "none"}, "notes_on_the_results": {"notes": ["When HSE06 is made self-consistent with spin–orbit coupling, there is still no gap."]}, "run_times": {"this_property": ["HSE06 single point with band energies (5 atoms, 108 k-points, bands at 5 k-points): 11 s on 16 vCPUs (AMD EPYC).", "r²SCAN+SOC single point with band energies (5 atoms, 200 k-points, with a search for the band edges over many further k-points): 7 s on 16 vCPUs (AMD EPYC).", "HSE06+SOC single point with band energies (5 atoms, 108 k-points, bands at 2 k-points): 60 s on 16 vCPUs (AMD EPYC).", "r²SCAN single point, 2 runs (5 atoms): 6 s (72 k-points) and 11 s (686 k-points) on 4 vCPUs (AMD EPYC).", "r²SCAN single point with band energies (5 atoms, 360 k-points, bands at 174 k-points): 12 s on 4 vCPUs (AMD EPYC).", "Together these used 23 vCPU-minutes."]}}